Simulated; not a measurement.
{"material": "monolayer α-In₂Se₃ (octahedral In down) on W(110)", "family": "contacts to monolayer semiconductors", "design": {"channel": "octa-down-In2Se3", "contact": "W", "face": null}, "system": "monolayer α-In₂Se₃ (octahedral In down) on W(110)", "channel": "α-In₂Se₃ (octahedral In down)", "contact": "W", "contact_structure": "bcc", "contact_face": "(110)", "method": "One unstrained sheet on a slab of the contact, relaxed in r²SCAN+rVV10 by our DFT code, with 0.1 eV of Gaussian smearing, from a structure that the learned potential PET-MAD had chosen and relaxed. The free sheet's HSE06 band edges, with spin–orbit shifts from r²SCAN in VASP, are placed by the electrostatic potential at the sheet's innermost atoms. The values are the cells' weighted mean.", "check_against_measurements": {"summary": "Against published spectra of 18 monolayers on clean conductors (such as those of Bruix et al.), hole barriers were 0.20 eV off (root mean square, and 0.64 at worst), and the change from one channel to another 0.13 eV off, while three monolayer transistors' electron barriers (Xing et al. and Liu et al.) were 0.16 to 0.63 eV under the calculated ones. The change from one contact to another is much less sure: in those spectra it was 0.23 eV off, no better than predicting no change (0.20), and in devices, mostly of thicker flakes that were calculated as one sheet, it was 0.34 eV off against 0.42, a gain that rests on one laboratory's series, with only 5 of 14 large calculated changes measured at half their size or more. One more measured contact gave no result, as its relaxation didn't settle. A later comparison, with one spectrum each of MoSSe, WSSe, PtTe₂, phosphorene, arsenene and PbI₂ (such as that of Sakano et al.), was worse: their hole barriers were 0.38 eV off (0.73 for phosphorene), and a change of channel 0.41 eV, against 0.73 for predicting none. Beyond those, only the dichalcogenides of Mo and W, PtSe₂, InSe and GaSe were compared. The other properties, the metallic compounds and most of the other contacts weren't.", "properties": {"electron barrier": {"bar": "missed, with an error of 0.23 eV in a change of contact in spectra, against 0.20 for predicting no change, though it met the bar in devices and, over all the spectra, for a change of channel", "least_change_taken_as_resolved": "0.45 eV"}, "hole barrier": {"bar": "missed, with an error of 0.23 eV in a change of contact in spectra, against 0.20 for predicting no change, though it met the bar in devices and, over all the spectra, for a change of channel", "least_change_taken_as_resolved": "0.45 eV"}}, "failed": {"a barrier's change between two contacts, against spectra": "an error in a change of 0.23 eV, against a bar of 0.40 and 0.20 for predicting no change, though it beat that against devices"}}, "limits": "This is an ideal, clean and static contact to an undoped sheet, unlike a metal that is evaporated straight onto one. The free sheet's edges are moved rigidly, which leaves out the contact's screening of the gap and the mixing of their states. Barriers read from transistors can be far lower. Only pure Fe, Co and Ni have spin, and no charge density wave is looked for, though a contact's free top layer can relax into one. The sheet can shift one thin slab's work function by up to about 0.3 eV.", "notes": ["its edges are moved with the potential at its middle, so once carriers enter a band that lies on one side, the barriers can be off by about 0.3 eV"], "caution": "Some of these results are doubtful; see the notes after them.", "definitions": "The electron barrier is the sheet's conduction edge less the Fermi level, and the hole barrier the Fermi level less its valence edge. The spacing is between the two facing planes of atoms. The work of separation parts the two without letting either relax.", "free_sheet": {"structure": "α", "lattice_A": [4.028, 4.028], "ionisation_energy_eV": 6.893, "electron_affinity_eV": 5.355}, "values": {"electron_barrier_eV": 0.054, "hole_barrier_eV": 1.484, "work_function_of_slab_underside_eV": 4.993, "vacuum_level_change_on_adding_sheet_eV": -0.732, "rigid_work_of_separation_J_per_m2": 5.135, "spacing_between_outer_planes_A": 1.966}, "cells": [{"contact_thickness": "4 planes", "contact_strains": [0.0246, -0.0297], "area_A2": 56.2, "weight": 0.5, "values": {"electron_barrier_eV": 0.061, "hole_barrier_eV": 1.476, "work_function_of_slab_underside_eV": 5.004, "vacuum_level_change_on_adding_sheet_eV": -0.735, "rigid_work_of_separation_J_per_m2": 5.134, "spacing_between_outer_planes_A": 1.968}, "largest_force_eV_per_A": 0.03, "structure_from_learned_potential": {"cell_A": [[0.0, 6.976, 0.0], [-8.056, 0.0, 0.0], [0.0, 0.0, 30.63]], "symbols": ["Se", "In", "Se", "In", "Se", "Se", "In", "Se", "In", "Se", "Se", "In", "Se", "In", "Se", "Se", "In", "Se", "In", "Se", "W", "W", "W", "W", "W", "W", "W", "W", "W", "W", "W", "W", "W", "W", "W", "W", "W", "W", "W", "W", "W", "W", "W", "W", "W", "W", "W", "W", "W", "W", "W", "W"], "positions_A": [[-4.179, -0.378, 23.63], [-4.26, 1.898, 22.298], [-4.076, 1.868, 19.74], [-1.903, 0.55, 18.322], [-3.458, 0.578, 15.635], [-6.251, 2.993, 23.609], [-6.256, 5.415, 22.581], [-6.421, 5.21, 20.087], [-4.271, 4.502, 18.358], [-5.697, 3.529, 15.577], [-0.284, -0.364, 23.623], [-0.188, 1.881, 22.257], [-0.024, 2.111, 19.736], [1.867, 0.509, 18.841], [-0.298, 1.516, 15.652], [-2.214, 3.056, 23.465], [-2.243, 5.423, 22.287], [-1.988, 5.189, 19.819], [1.781, 6.598, 16.131], [-2.415, 4.106, 15.512], [-0.008, -0.026, 13.616], [-0.961, 4.414, 13.532], [-2.054, 1.812, 13.815], [-3.014, 6.064, 13.644], [-4.083, 3.523, 13.619], [-5.021, 0.877, 13.607], [-6.085, 5.269, 13.642], [-7.092, 2.604, 13.677], [-6.545, 0.436, 11.402], [-7.552, 4.796, 11.402], [-0.503, 2.18, 11.402], [-1.51, 6.54, 11.402], [-2.517, 3.924, 11.402], [-3.524, 1.308, 11.402], [-4.531, 5.668, 11.402], [-5.538, 3.052, 11.402], [-5.035, 0.872, 9.162], [-6.042, 5.232, 9.162], [-7.049, 2.616, 9.162], [0.0, 6.976, 9.162], [-1.007, 4.36, 9.162], [-2.014, 1.744, 9.162], [-3.021, 6.104, 9.162], [-4.028, 3.488, 9.162], [-3.524, 1.308, 7.0], [-4.531, 5.668, 7.0], [-5.538, 3.052, 7.0], [-6.545, 0.436, 7.0], [-7.552, 4.796, 7.0], [-0.503, 2.18, 7.0], [-1.51, 6.54, 7.0], [-2.517, 3.924, 7.0]]}, "structure_after_dft": {"cell_A": [[0.0, 6.976, 0.0], [-8.056, 0.0, 0.0], [0.0, 0.0, 30.63]], "symbols": ["Se", "In", "Se", "In", "Se", "Se", "In", "Se", "In", "Se", "Se", "In", "Se", "In", "Se", "Se", "In", "Se", "In", "Se", "W", "W", "W", "W", "W", "W", "W", "W", "W", "W", "W", "W", "W", "W", "W", "W", "W", "W", "W", "W", "W", "W", "W", "W", "W", "W", "W", "W", "W", "W", "W", "W"], "positions_A": [[-3.976, -1.237, 23.637], [-3.943, 1.072, 22.349], [-3.795, 0.93, 19.8], [-1.633, -0.453, 18.245], [-3.508, 0.671, 15.638], [-5.958, 2.244, 23.55], [-5.979, 4.604, 22.379], [-6.104, 4.371, 19.877], [-3.865, 3.436, 18.409], [-5.736, 3.654, 15.593], [0.078, -1.198, 23.637], [0.07, 1.073, 22.319], [0.084, 1.258, 19.804], [2.043, -0.192, 18.858], [-0.283, 1.572, 15.645], [-1.935, 2.209, 23.595], [-1.954, 4.587, 22.416], [-1.74, 4.328, 19.953], [1.655, 6.531, 16.081], [-2.427, 4.192, 15.514], [-0.0, 0.003, 13.607], [-0.981, 4.414, 13.533], [-2.041, 1.778, 13.771], [-3.016, 6.071, 13.633], [-4.098, 3.53, 13.639], [-5.008, 0.837, 13.595], [-6.099, 5.268, 13.596], [-7.057, 2.613, 13.665], [-6.545, 0.436, 11.407], [-7.552, 4.796, 11.407], [-0.503, 2.18, 11.407], [-1.51, 6.54, 11.407], [-2.517, 3.924, 11.407], [-3.524, 1.308, 11.407], [-4.531, 5.668, 11.407], [-5.538, 3.052, 11.407], [-5.035, 0.872, 9.164], [-6.042, 5.232, 9.164], [-7.049, 2.616, 9.164], [0.0, 6.976, 9.164], [-1.007, 4.36, 9.164], [-2.014, 1.744, 9.164], [-3.021, 6.104, 9.164], [-4.028, 3.488, 9.164], [-3.524, 1.308, 6.997], [-4.531, 5.668, 6.997], [-5.538, 3.052, 6.997], [-6.545, 0.436, 6.997], [-7.552, 4.796, 6.997], [-0.503, 2.18, 6.997], [-1.51, 6.54, 6.997], [-2.517, 3.924, 6.997]]}}, {"contact_thickness": "5 planes", "contact_strains": [0.0246, -0.0297], "area_A2": 56.2, "weight": 0.5, "values": {"electron_barrier_eV": 0.047, "hole_barrier_eV": 1.491, "work_function_of_slab_underside_eV": 4.982, "vacuum_level_change_on_adding_sheet_eV": -0.728, "rigid_work_of_separation_J_per_m2": 5.135, "spacing_between_outer_planes_A": 1.965}, "largest_force_eV_per_A": 0.04, "structure_from_learned_potential": {"cell_A": [[0.0, 6.976, 0.0], [-8.056, 0.0, 0.0], [0.0, 0.0, 32.886]], "symbols": ["Se", "In", "Se", "In", "Se", "Se", "In", "Se", "In", "Se", "Se", "In", "Se", "In", "Se", "Se", "In", "Se", "In", "Se", "W", "W", "W", "W", "W", "W", "W", "W", "W", "W", "W", "W", "W", "W", "W", "W", "W", "W", "W", "W", "W", "W", "W", "W", "W", "W", "W", "W", "W", "W", "W", "W", "W", "W", "W", "W", "W", "W", "W", "W"], "positions_A": [[-4.162, -0.415, 25.847], [-4.219, 1.864, 24.511], [-4.091, 1.78, 21.951], [-1.905, 0.465, 20.556], [-3.465, 0.593, 17.898], [-6.214, 2.943, 25.833], [-6.232, 5.364, 24.801], [-6.458, 5.134, 22.313], [-4.298, 4.4, 20.579], [-5.695, 3.51, 17.808], [-0.243, -0.41, 25.886], [-0.157, 1.822, 24.496], [-0.047, 2.038, 21.973], [1.839, 0.432, 21.065], [-0.3, 1.502, 17.907], [-2.179, 3.01, 25.703], [-2.199, 5.387, 24.544], [-2.037, 5.145, 22.065], [1.773, 6.571, 18.362], [-2.408, 4.088, 17.761], [-0.007, -0.032, 15.86], [-0.957, 4.413, 15.777], [-2.054, 1.804, 16.07], [-3.013, 6.069, 15.903], [-4.075, 3.524, 15.861], [-5.018, 0.876, 15.855], [-6.08, 5.261, 15.88], [-7.097, 2.6, 15.919], [-6.545, 0.436, 13.647], [-7.552, 4.796, 13.647], [-0.503, 2.18, 13.647], [-1.51, 6.54, 13.647], [-2.517, 3.924, 13.647], [-3.524, 1.308, 13.647], [-4.531, 5.668, 13.647], [-5.538, 3.052, 13.647], [-5.035, 0.872, 11.404], [-6.042, 5.232, 11.404], [-7.049, 2.616, 11.404], [0.0, 6.976, 11.404], [-1.007, 4.36, 11.404], [-2.014, 1.744, 11.404], [-3.021, 6.104, 11.404], [-4.028, 3.488, 11.404], [-3.524, 1.308, 9.161], [-4.531, 5.668, 9.161], [-5.538, 3.052, 9.161], [-6.545, 0.436, 9.161], [-7.552, 4.796, 9.161], [-0.503, 2.18, 9.161], [-1.51, 6.54, 9.161], [-2.517, 3.924, 9.161], [-2.014, 1.744, 7.0], [-3.021, 6.104, 7.0], [-4.028, 3.488, 7.0], [-5.035, 0.872, 7.0], [-6.042, 5.232, 7.0], [-7.049, 2.616, 7.0], [0.0, 0.0, 7.0], [-1.007, 4.36, 7.0]]}, "structure_after_dft": {"cell_A": [[0.0, 6.976, 0.0], [-8.056, 0.0, 0.0], [0.0, 0.0, 32.886]], "symbols": ["Se", "In", "Se", "In", "Se", "Se", "In", "Se", "In", "Se", "Se", "In", "Se", "In", "Se", "Se", "In", "Se", "In", "Se", "W", "W", "W", "W", "W", "W", "W", "W", "W", "W", "W", "W", "W", "W", "W", "W", "W", "W", "W", "W", "W", "W", "W", "W", "W", "W", "W", "W", "W", "W", "W", "W", "W", "W", "W", "W", "W", "W", "W", "W"], "positions_A": [[-4.01, -0.935, 25.884], [-3.971, 1.348, 24.539], [-3.822, 1.165, 21.988], [-1.654, -0.3, 20.487], [-3.495, 0.67, 17.866], [-5.986, 2.485, 25.781], [-6.024, 4.876, 24.679], [-6.138, 4.591, 22.185], [-3.897, 3.751, 20.702], [-5.732, 3.649, 17.826], [0.036, -0.907, 25.908], [0.036, 1.343, 24.532], [0.061, 1.449, 22.01], [2.023, -0.011, 21.084], [-0.274, 1.566, 17.876], [-1.971, 2.454, 25.828], [-1.989, 4.86, 24.708], [-1.744, 4.531, 22.263], [1.687, 6.56, 18.313], [-2.416, 4.177, 17.751], [-0.001, -0.011, 15.835], [-0.983, 4.415, 15.765], [-2.027, 1.772, 16.009], [-3.016, 6.069, 15.865], [-4.09, 3.524, 15.879], [-5.006, 0.84, 15.835], [-6.09, 5.272, 15.837], [-7.059, 2.616, 15.894], [-6.545, 0.436, 13.639], [-7.552, 4.796, 13.639], [-0.503, 2.18, 13.639], [-1.51, 6.54, 13.639], [-2.517, 3.924, 13.639], [-3.524, 1.308, 13.639], [-4.531, 5.668, 13.639], [-5.538, 3.052, 13.639], [-5.035, 0.872, 11.406], [-6.042, 5.232, 11.406], [-7.049, 2.616, 11.406], [0.0, 6.976, 11.406], [-1.007, 4.36, 11.406], [-2.014, 1.744, 11.406], [-3.021, 6.104, 11.406], [-4.028, 3.488, 11.406], [-3.524, 1.308, 9.159], [-4.531, 5.668, 9.159], [-5.538, 3.052, 9.159], [-6.545, 0.436, 9.159], [-7.552, 4.796, 9.159], [-0.503, 2.18, 9.159], [-1.51, 6.54, 9.159], [-2.517, 3.924, 9.159], [-2.014, 1.744, 6.992], [-3.021, 6.104, 6.992], [-4.028, 3.488, 6.992], [-5.035, 0.872, 6.992], [-6.042, 5.232, 6.992], [-7.049, 2.616, 6.992], [0.0, 0.0, 6.992], [-1.007, 4.36, 6.992]]}}], "notes_on_the_results": {"notes": ["the sheet is polar, so its ionisation energy and affinity are those of the side that faces the contact; on the free sheet's far side the vacuum level differs from that side's by −1.36 eV, in r²SCAN", "in the slab's own method the sheet's conduction edge lies at −0.08 eV from the Fermi level, so with 0.1 eV of smearing electrons enter that band and hold the Fermi level there; the electron barrier uses HSE06's edge with its spin–orbit shift, which lies at +0.13 eV from that one", "a bond in the sheet has changed by over 10%, so the barriers only say where the free sheet's edges would lie"]}, "run_times": ["starting structure from the learned potential PET-MAD, 2 runs (52 to 60 atoms): 61 to 70 s each on 16 vCPUs (AMD EPYC).", "r²SCAN+rVV10 relaxation in our DFT code, 2 runs (52 to 60 atoms): 518 to 1,085 s each on 16 vCPUs (AMD EPYC, Intel Xeon).", "r²SCAN+rVV10 single point in our DFT code, 2 runs (52 to 60 atoms): 123 to 208 s each on 16 vCPUs (AMD EPYC).", "r²SCAN+rVV10 single points on the whole and its two parts in our DFT code, 2 runs (52 to 60 atoms): 165 to 279 s each on 16 vCPUs (AMD EPYC, Intel Xeon)."]}